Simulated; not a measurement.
{"formula": "VMnPd14", "space_group": "P4/mmm", "property": "orbital make-up of the electronic states", "method": {"name": "r²SCAN, with Löwdin's projections of the states", "program": "our DFT code", "known_error": "In our tests on 61 crystals, our DFT code and VASP agreed within 0.05 eV on a centre and 1 point on a share nine times in ten, but another choice of orbitals often changes a share by 10 to 60% of itself, and typically moves a centre by 0.1 eV, or by 0.3 for an early metal's d and 0.7 for a metal's p."}, "notes": ["Our DFT code projects the states on free atoms' orbitals, made orthogonal by Löwdin's method, and our own script averages over energy, so counts and shares are approximate.", "A shell's centre is the mean energy of the middle 80% of its filled states, over all its element's atoms, and its marks are the means around their 10% and 90% points. Its count includes its share of the bonds, so a formally empty shell has one too.", "Energies are from the Fermi level, and states are counted down to −12 eV, or −17 for V 3d. A shell may have gaps between its marks, so its centre is a mean and needn't be a level. Weight in a distant band can pull a mark far out, and the centre too.", "Densities of states are of both spins, and are converged to about 5%, except beside narrow peaks and in dips. Those at the Fermi level are averaged over about 0.1 eV, so beside a steep edge they take in its tail.", "The rest of the states lies in shells that aren't named, such as most elements' outer s, or in no orbital, as between the atoms. Most metals' empty p shells aren't projected on, so their neighbours' counts and shares take in part of that weight.", "The remaining notes are on the crystal's structure and ground state.", "r²SCAN can give a metal moments that are too large, or that the real one lacks, and can choose the wrong order."], "values": {"filled_shells": {"V 3d": {"electrons_per_atom": 3.6, "centre_eV": -2.11, "lower_mark_eV": -4.6, "upper_mark_eV": -0.2}, "Mn 3d": {"electrons_per_atom": 5.4, "centre_eV": -2.9, "lower_mark_eV": -4.8, "upper_mark_eV": -1.0}, "Pd 4d": {"electrons_per_atom": 9.3, "centre_eV": -2.68, "lower_mark_eV": -4.7, "upper_mark_eV": -0.6}}, "states_at_the_fermi_level_per_eV_per_atom": 1.01, "mean_states_per_eV_per_atom_in_ranges_from_the_fermi_level": {"−1.5 to 0 eV": 1.57, "−0.3 to 0 eV": 1.33, "0 to 0.3 eV": 0.79, "0 to 1.5 eV": 0.5}, "shares_at_the_fermi_level_percent": {"Pd 4d": 80, "V 3d": 11, "Mn 3d": 1, "the rest": 8}, "states_at_the_fermi_level_per_eV_per_atom_of_its_element": {"V 3d": 1.82, "Mn 3d": 0.12, "Pd 4d": 0.92}}, "structure": {"cell": {"a": 5.505, "c": 7.81}, "sites": [["V", "1a", 0, 0, 0], ["Mn", "1c", 0.5, 0.5, 0], ["Pd", "1b", 0, 0, 0.5], ["Pd", "1d", 0.5, 0.5, 0.5], ["Pd", "2e", 0, 0.5, 0.5], ["Pd", "2f", 0, 0.5, 0], ["Pd", "8r", 0.248, 0.248, 0.2432]], "relaxed_in": "r²SCAN", "starting_structure": "a calculated one from the Alexandria database"}, "ground_state": {"method": "r²SCAN", "program": "our DFT code", "energy_above_hull_meV_per_atom": 12, "magnetic_order": "ferrimagnetic"}, "notes_on_the_results": {"notes": ["Within 1.5 eV of the Fermi level the density of states, per eV and atom and averaged over about 0.1 eV, is highest (1.98) at the lower end of that range. Within 1.5 eV of the Fermi level it is lowest (0.32) at +1.25 eV."]}, "run_times": {"this_property": ["Our DFT code, r²SCAN single point with density of states (16 atoms, 245 k-points, 1,296-point k-mesh for the density of states, spin-polarised): 2.9 min on 16 vCPUs (Intel Xeon)."]}}